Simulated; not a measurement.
{"series": "CH3N(CH)CH2CN(CH)CH3*, on the clean faces of conductors", "what_changes": "the face", "about": "These values are gathered from the members' own records, and the series may have further members that aren't given here. A pair of members is compared in the methods that have both. The methods disagree on it if two put it in opposite orders, each by more than any stated margin, and it's otherwise too close to tell if one is within that margin. Signs are counted likewise. A percentage is null where the mean size is within the margin. Agreement between methods doesn't show that they're right.", "quantities": [{"quantity": "the energy of 6 CH4(g) + 2 NH3(g) → CH3N(CH)CH2CN(CH)CH3* + 10 H2(g), in eV", "methods_and_checks": ["Plane-wave PAW DFT. rev-vdW-DF2 made the structures and vibrations, from starts that learned potentials proposed, and r²SCAN+rVV10, optB88-vdW and RPBE are single points on those structures. optB88-vdW is close kin to rev-vdW-DF2, so their agreement shows little, and RPBE has no dispersion, so it binds large fragments too weakly. A star marks what is adsorbed. Each fragment is alone in its cell on a clean face, where a film that grows is crowded and rough. Energies are electronic, with no zero-point energy unless they say so. Against 9 binding energies of H, O and small molecules on Ru, Rh and Ir, derived from measurements, the mean absolute error was 0.33 eV (29% of the mean size) in rev-vdW-DF2, 0.49 (43%) in r²SCAN+rVV10, 0.33 (29%) in optB88-vdW and 0.29 (25%) in RPBE. In rev-vdW-DF2, all of them were too strong. RPBE's error is mostly that of NH₃ and two alkanes, which it binds too weakly or not at all. In rev-vdW-DF2, 7 differences between them of over 0.2 eV (0.61 on average) were 25% off, and 100% had the right sign. So rev-vdW-DF2 missed our pass mark (0.2 eV and 25%, with differences under 50% off and 85% right in sign). Trends between faces are barely tested. No measured case had a halogen, a precursor or a large ligand, or was on Mo or a compound."], "members": [{"member": "Co(0001)", "note": "It changes the cell's moment by -4.0 μB in rev-vdW-DF2, but by -1.8 in r²SCAN+rVV10, so their magnetic states may differ.", "rev-vdW-DF2": 6.68, "r²SCAN+rVV10": 7.93, "optB88-vdW": 6.77, "RPBE": 10.2}, {"member": "CoAl(110)", "rev-vdW-DF2": 6.5, "r²SCAN+rVV10": 7.22, "optB88-vdW": 6.55, "RPBE": 9.46}], "agreement": {"margin": 0.05, "all methods but RPBE": {"on_each_member's_sign": {"agree": 2, "disagree": 0}, "on_each_pair's_order": {"agree": 1, "disagree": 0}}, "all methods": {"on_each_member's_sign": {"agree": 2, "disagree": 0}, "on_each_pair's_order": {"agree": 1, "disagree": 0}}, "r²SCAN+rVV10 against rev-vdW-DF2": {"on_each_member's_sign": {"agree": 2, "disagree": 0}, "on_each_pair's_order": {"agree": 1, "disagree": 0}, "mean_difference": 0.985, "mean_absolute_difference_as_percent_of_the_mean_size": 14.9, "mean_absolute_difference_in_changes_between_members_as_percent_of_their_mean_size": 294.4}, "optB88-vdW against rev-vdW-DF2": {"on_each_member's_sign": {"agree": 2, "disagree": 0}, "on_each_pair's_order": {"agree": 1, "disagree": 0}, "mean_difference": 0.07, "mean_absolute_difference_as_percent_of_the_mean_size": 1.1, "mean_absolute_difference_in_changes_between_members_as_percent_of_their_mean_size": 22.2}, "RPBE against rev-vdW-DF2": {"on_each_member's_sign": {"agree": 2, "disagree": 0}, "on_each_pair's_order": {"agree": 1, "disagree": 0}, "mean_difference": 3.24, "mean_absolute_difference_as_percent_of_the_mean_size": 49.2, "mean_absolute_difference_in_changes_between_members_as_percent_of_their_mean_size": 311.1}}}]}